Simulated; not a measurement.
{"formula": "Pb3OSeS", "space_group": "P2_1/m", "property": "orbital make-up of the electronic states", "method": {"name": "r²SCAN+rVV10, with Löwdin's projections of the states", "program": "our DFT code", "known_error": "In our tests on 61 crystals, our DFT code and VASP agreed within 0.05 eV on a centre and 1 point on a share nine times in ten, but another choice of orbitals often changes a share by 10 to 60% of itself, and typically moves a centre by 0.1 eV, or by 0.3 for an early metal's d and 0.7 for a metal's p."}, "notes": ["Our DFT code projects the states on free atoms' orbitals, made orthogonal by Löwdin's method, and our own script averages over energy, so counts and shares are approximate.", "A shell's centre is the mean energy of the middle 80% of its filled states, over all its element's atoms, and its marks are the means around their 10% and 90% points. Its count includes its share of the bonds, so a formally empty shell has one too.", "What a shell has below the lowest energy that is counted, as in the 2s bands of N, O and F, is left out, so its count can be short.", "Energies are from the valence-band top, and states are counted down to −12 eV, or −17 for Pb 6s. A shell may have gaps between its marks, so its centre is a mean and needn't be a level. Weight in a distant band can pull a mark far out, and the centre too.", "The shares of the highest filled and the lowest empty state are means over any states that are degenerate with them. Those within 0.3 eV can differ, since a flatter band nearby can outweigh that state.", "The rest of the states lies in shells that aren't named, such as most elements' outer s, or in no orbital, as between the atoms.", "These states are calculated without spin–orbit coupling, which would split Pb 6p and Se 4p.", "The remaining notes are on the crystal's structure and ground state.", "Without spin–orbit coupling, the gap in r²SCAN+rVV10 of a compound of Pb, Bi or Po can be far wider than the real one, as it is in PbTe and Bi₂Te₃.", "With spin–orbit coupling a gap in r²SCAN+rVV10 is usually too narrow, so it needn't be nearer the real one than the gap without."], "values": {"filled_shells": {"Pb 6s": {"electrons_per_atom": 1.8, "centre_eV": -7.12, "lower_mark_eV": -9.2, "upper_mark_eV": -1.6}, "Pb 6p": {"electrons_per_atom": 1.3, "centre_eV": -3.05, "lower_mark_eV": -5.1, "upper_mark_eV": -1.3}, "O 2p": {"electrons_per_atom": 4.9, "centre_eV": -3.3, "lower_mark_eV": -6.6, "upper_mark_eV": -1.7}, "Se 4p": {"electrons_per_atom": 4.6, "centre_eV": -1.92, "lower_mark_eV": -4.9, "upper_mark_eV": -0.7}, "S 3p": {"electrons_per_atom": 4.6, "centre_eV": -2.53, "lower_mark_eV": -5.7, "upper_mark_eV": -0.9}}, "shares_within_0.3_eV_of_the_valence_band_top_percent": {"Se 4p": 44, "S 3p": 25, "Pb 6s": 18, "Pb 6p": 6, "O 2p": 5, "the rest": 2}, "shares_within_0.3_eV_of_the_conduction_band_bottom_percent": {"Pb 6p": 74, "Se 4p": 4, "Pb 6s": 4, "S 3p": 2, "O 2p": 2, "the rest": 15}, "shares_of_the_highest_filled_state_percent": {"S 3p": 37, "Se 4p": 32, "Pb 6s": 22, "Pb 6p": 4, "O 2p": 3, "the rest": 1}, "shares_of_the_lowest_empty_state_percent": {"Pb 6p": 79, "Pb 6s": 3, "Se 4p": 2, "the rest": 15}}, "structure": {"cell": {"a": 8.213, "b": 4.101, "c": 9.14, "beta": 104.93}, "sites": [["Pb", "2e", 0.039, 0.25, 0.2969], ["Pb", "2e", 0.3092, 0.25, 0.9608], ["Pb", "2e", 0.5593, 0.25, 0.36], ["O", "2e", 0.5717, 0.25, 0.1167], ["Se", "2e", 0.7411, 0.25, 0.7793], ["S", "2e", 0.1931, 0.25, 0.5944]], "relaxed_in": "r²SCAN+rVV10", "starting_structure": "a calculated one from the Alexandria database"}, "ground_state": {"method": "r²SCAN+rVV10", "program": "our DFT code", "energy_above_hull_meV_per_atom": 16, "magnetic_order": "none"}, "run_times": {"this_property": ["Our DFT code, r²SCAN+rVV10 single point with density of states (12 atoms, 72 k-points, 686-point k-mesh for the density of states): 52 s on 16 vCPUs (Intel Xeon)."]}}